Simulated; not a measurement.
{"material": "Ga(010) on Mo-ended MoB₂(0001) (rhombohedral MoB₂ structure)", "family": "metal films on borides", "design": {"metal": "Ga(010)", "substrate": "MoB2(0001):Mo"}, "interface": "Ga(010) on Mo-ended MoB₂(0001) (rhombohedral MoB₂ structure)", "metal_structure": "α-gallium", "model": "A clean film on a clean face, at 0 K. It is strained to a common cell with at least six of its atoms to a layer, and never to a smaller one or a multiple of that, even where the two lattices match, so it usually meets the face at many different sites. The work of adhesion is the work to part them, or twice the metal's surface energy if that is less. The contact angle follows from it by the Young–Dupré equation.", "method": "r²SCAN+rVV10 with PAW at 450 eV, in the DFT code. The learned potential PET-MAD searched for the face's reconstruction and the film's placing, and DFT relaxed the lowest that it found, with the ceramic's lower half held and the film's outer layers rigid. There is no dipole correction. Each material's crystal and surface energy, and an insulator's band edges, were calculated once beforehand, and aren't among this design's timed runs.", "check_against_measurements": {"summary": "The work of adhesion was compared with published wetting, mostly read at second hand (Samsonov 1973, Passerone 2006 and 2007, and others). Nearly all is of liquid drops, whose works were divided by 0.78, the median ratio of the liquids' measured tensions to the calculated surface energies. On 18 pairs, changes were 1.21 J/m² off, against 1.36 for predicting none. All 18 were calculated to wet fully, though 13 were measured at over 90°, perhaps on oxidised faces. Each value is then twice the metal's surface energy, whatever the substrate. With one disputed pair, Cu on TiB₂, the method is no better than predicting no change. The height is unchecked. Those pairs are all on TiB₂, ZrB₂ and HfB₂, so the other borides are unchecked, as are films of Sb, Bi and compounds.", "properties": {"work of adhesion": {"bar": "missed, with an error in a change of 1.21 J/m² where at most 0.45 was allowed, and 55% of signs right where 80% were needed", "least_change_taken_as_resolved": "1.3 J/m²"}}}, "known_limit": "The work to part is the strained film's, while the metal's surface energy is the unstrained one. The contact angle, the cap on the work of adhesion and any interface energy therefore mix the two, and may be biased where the strain changes the film's area by over 5%, as it does in this cell. The size of that bias wasn't calculated.", "warnings": ["This face's ending names its highest atoms, or an ionic crystal's highest cation, which needn't make up its whole outer plane."], "caution": "Some of these results are doubtful; see the notes after them.", "work_of_adhesion_J_per_m2": 2.64, "work_to_part_J_per_m2": 3.54, "work_to_part_before_sides_relax_J_per_m2": 3.92, "work_to_part_by_PET_MAD_J_per_m2": 3.46, "given_back_as_sides_relax_J_per_m2": {"film": 0.35, "ceramic": 0.04}, "contact_angle_degrees": 0, "metal_surface_energy_J_per_m2": 1.32, "ceramic_surface_energy_mean_of_both_faces_J_per_m2": 3.67, "first_layer_above_highest_ceramic_atom_angstrom": 2.08, "first_layer_to_nearest_ceramic_atom": {"Ga–B": {"least_angstrom": 3.59, "mean_angstrom": 3.8, "film_atoms": 10, "film_atoms_near_the_least": 7, "near_means_within_angstrom": 0.35}, "Ga–Mo": {"least_angstrom": 2.64, "mean_angstrom": 2.68, "film_atoms": 10, "film_atoms_near_the_least": 10, "near_means_within_angstrom": 0.35}}, "in_the_top_angstrom_of_a_cell_of_the_bare_face": "1 Mo", "area_angstrom2": 94.1, "film_principal_strains": [-0.0114, -0.0493], "angle_as_laid_between_film_shortest_in_plane_bond_and_face_shortest_repeat_degrees": 12.0, "k_mesh": [4, 2, 1], "crystals": ["MoB₂ is indexed in R-3m, with a = 3.010 Å, c = 20.848 Å, as DFT relaxed it. It started from the Materials Project's entry mp-2331, which PET-MAD relaxed first.", "Ga is indexed in Cmce, with a = 4.461 Å, b = 7.564 Å, c = 4.491 Å, as DFT relaxed it."], "structure_relaxed_by_PET_MAD": {"cell_angstrom": [[6.019, 0.0, 0.0], [3.01, 15.638, 0.0], [0.0, 0.0, 34.886]], "elements": ["B", "B", "B", "B", "B", "B", "B", "B", "B", "B", "B", "B", "B", "B", "B", "B", "B", "B", "B", "B", "B", "B", "B", "B", "Mo", "Mo", "Mo", "Mo", "Mo", "Mo", "Mo", "Mo", "Mo", "Mo", "Mo", "Mo", "B", "B", "B", "B", "B", "B", "B", "B", "B", "B", "B", "B", "B", "B", "B", "B", "B", "B", "B", "B", "B", "B", "B", "B", "Mo", "Mo", "Mo", "Mo", "Mo", "Mo", "Mo", "Mo", "Mo", "Mo", "Mo", "Mo", "B", "B", "B", "B", "B", "B", "B", "B", "B", "B", "B", "B", "B", "B", "B", "B", "B", "B", "B", "B", "B", "B", "B", "B", "Mo", "Mo", "Mo", "Mo", "Mo", "Mo", "Mo", "Mo", "Mo", "Mo", "Mo", "Mo", "B", "B", "B", "B", "B", "B", "B", "B", "B", "B", "B", "B", "B", "B", "B", "B", "B", "B", "B", "B", "B", "B", "B", "B", "Mo", "Mo", "Mo", "Mo", "Mo", "Mo", "Mo", "Mo", "Mo", "Mo", "Mo", "Mo", "Ga", "Ga", "Ga", "Ga", "Ga", "Ga", "Ga", "Ga", "Ga", "Ga", "Ga", "Ga", "Ga", "Ga", "Ga", "Ga", "Ga", "Ga", "Ga", "Ga", "Ga", "Ga", "Ga", "Ga", "Ga", "Ga", "Ga", "Ga", "Ga", "Ga", "Ga", "Ga", "Ga", "Ga", "Ga", "Ga", "Ga", "Ga", "Ga", "Ga", "Ga", "Ga", "Ga", "Ga", "Ga", "Ga", "Ga", "Ga", "Ga", "Ga", "Ga", "Ga", "Ga", "Ga", "Ga", "Ga", "Ga", "Ga", "Ga", "Ga"], "positions_angstrom": [[1.506, 0.872, 5.5], [4.515, 0.872, 5.5], [3.01, 3.478, 5.5], [6.02, 3.478, 5.5], [4.515, 6.084, 5.5], [3.01, 8.691, 5.5], [1.506, 6.084, 5.5], [6.02, 8.691, 5.5], [4.515, 11.297, 5.5], [7.525, 11.297, 5.5], [6.02, 13.904, 5.5], [3.01, 13.904, 5.5], [0.001, 0.003, 5.51], [3.01, 0.003, 5.51], [1.506, 2.61, 5.51], [4.515, 2.61, 5.51], [3.01, 5.216, 5.51], [1.506, 7.822, 5.51], [6.02, 5.216, 5.51], [4.515, 7.822, 5.51], [3.01, 10.429, 5.51], [6.02, 10.429, 5.51], [4.515, 13.035, 5.51], [7.525, 13.035, 5.51], [6.02, 1.74, 7.093], [3.01, 1.74, 7.093], [1.505, 4.346, 7.093], [4.515, 4.346, 7.093], [3.01, 6.953, 7.093], [7.524, 9.559, 7.093], [6.02, 6.953, 7.093], [4.515, 9.559, 7.093], [3.01, 12.166, 7.093], [6.02, 12.166, 7.093], [4.515, 14.772, 7.093], [7.524, 14.772, 7.093], [6.019, 0.001, 8.689], [3.01, 0.001, 8.689], [1.505, 2.608, 8.689], [4.514, 2.608, 8.689], [3.01, 5.214, 8.689], [7.524, 7.82, 8.689], [6.019, 5.214, 8.689], [4.514, 7.82, 8.689], [3.01, 10.427, 8.689], [6.019, 10.427, 8.689], [4.514, 13.033, 8.689], [7.524, 13.033, 8.689], [6.02, 1.739, 9.286], [3.011, 1.739, 9.286], [1.506, 4.345, 9.286], [4.516, 4.345, 9.286], [3.011, 6.952, 9.286], [7.525, 9.558, 9.286], [6.02, 6.952, 9.286], [4.516, 9.558, 9.286], [3.011, 12.164, 9.286], [6.02, 12.164, 9.286], [4.516, 14.771, 9.286], [7.525, 14.771, 9.286], [0.0, 0.0, 10.894], [3.01, 0.0, 10.894], [1.505, 2.606, 10.894], [4.514, 2.606, 10.894], [3.01, 5.213, 10.894], [1.505, 7.819, 10.894], [6.019, 5.213, 10.894], [4.514, 7.819, 10.894], [3.01, 10.426, 10.894], [6.019, 10.426, 10.894], [4.514, 13.032, 10.894], [7.524, 13.032, 10.894], [6.019, 1.74, 12.446], [3.01, 1.74, 12.447], [1.505, 4.345, 12.451], [4.515, 4.345, 12.453], [3.01, 6.948, 12.454], [7.524, 9.551, 12.448], [6.02, 6.948, 12.454], [4.515, 9.552, 12.447], [3.01, 12.16, 12.443], [6.019, 12.159, 12.443], [4.514, 14.769, 12.44], [7.524, 14.769, 12.44], [1.505, 0.872, 12.489], [4.515, 0.872, 12.488], [3.01, 3.477, 12.498], [6.02, 3.477, 12.498], [4.515, 6.081, 12.499], [3.01, 8.684, 12.498], [1.506, 6.082, 12.501], [6.021, 8.684, 12.498], [4.515, 11.29, 12.49], [7.524, 11.29, 12.489], [6.019, 13.899, 12.486], [3.01, 13.899, 12.486], [-0.0, -0.0, 14.027], [3.011, -0.001, 14.028], [1.506, 2.609, 14.049], [4.515, 2.608, 14.048], [3.008, 5.212, 14.054], [1.506, 7.818, 14.062], [6.023, 5.212, 14.053], [4.516, 7.819, 14.051], [3.011, 10.422, 14.039], [6.021, 10.422, 14.04], [4.516, 13.031, 14.032], [7.524, 13.033, 14.027], [1.502, 0.87, 15.609], [4.511, 0.867, 15.617], [3.001, 3.473, 15.659], [6.022, 3.472, 15.654], [4.512, 6.08, 15.63], [3.002, 8.69, 15.656], [1.503, 6.082, 15.666], [6.022, 8.69, 15.661], [4.513, 11.293, 15.621], [7.52, 11.292, 15.613], [6.015, 13.901, 15.623], [3.006, 13.902, 15.618], [-0.01, -0.008, 16.259], [3.012, -0.01, 16.261], [1.503, 2.597, 16.304], [4.51, 2.595, 16.293], [3.001, 5.209, 16.304], [1.502, 7.823, 16.319], [6.024, 5.21, 16.302], [4.513, 7.823, 16.293], [3.008, 10.426, 16.278], [6.016, 10.426, 16.282], [4.512, 13.026, 16.263], [7.519, 13.041, 16.258], [1.503, 0.836, 17.756], [4.511, 0.852, 17.786], [3.027, 3.475, 17.827], [5.998, 3.473, 17.818], [4.514, 6.072, 17.771], [3.039, 8.697, 17.826], [1.504, 6.072, 17.821], [5.989, 8.691, 17.835], [4.513, 11.307, 17.795], [7.524, 11.332, 17.761], [6.018, 13.899, 17.786], [3.006, 13.899, 17.778], [8.968, 10.694, 19.878], [7.553, 7.887, 20.003], [13.582, 20.276, 19.997], [9.09, 17.11, 19.868], [7.547, 14.663, 19.923], [10.508, 13.147, 19.946], [6.086, 10.714, 19.886], [10.481, 7.514, 20.004], [10.5, 19.901, 20.011], [11.966, 17.09, 19.886], [9.226, 9.096, 21.768], [6.197, 6.128, 21.702], [12.174, 18.768, 21.756], [9.3, 15.321, 21.742], [12.224, 12.507, 21.766], [8.751, 12.454, 21.747], [11.899, 9.036, 21.749], [11.864, 21.672, 21.702], [8.816, 18.701, 21.769], [11.847, 15.267, 21.762], [9.283, 12.597, 24.18], [12.293, 9.469, 24.18], [9.283, 6.342, 24.18], [9.283, 18.852, 24.18], [12.293, 15.725, 24.18], [11.781, 12.065, 24.18], [8.772, 8.938, 24.18], [14.791, 21.448, 24.18], [11.781, 18.321, 24.18], [8.772, 15.193, 24.18], [7.779, 11.033, 25.604], [10.788, 7.906, 25.604], [10.788, 20.416, 25.604], [13.798, 17.288, 25.604], [10.788, 14.161, 25.604], [10.276, 10.501, 25.604], [7.267, 7.374, 25.604], [13.286, 19.884, 25.604], [10.276, 16.757, 25.604], [13.286, 13.629, 25.604], [10.788, 11.033, 27.961], [7.779, 7.906, 27.961], [13.798, 20.416, 27.961], [10.788, 17.288, 27.961], [7.779, 14.161, 27.961], [10.276, 13.629, 27.961], [7.267, 10.501, 27.961], [10.276, 7.374, 27.961], [10.276, 19.884, 27.961], [13.286, 16.757, 27.961], [9.283, 9.469, 29.386], [6.274, 6.342, 29.386], [12.293, 18.852, 29.386], [9.283, 15.725, 29.386], [12.293, 12.597, 29.386], [8.772, 12.065, 29.386], [11.781, 8.938, 29.386], [11.781, 21.448, 29.386], [8.772, 18.32, 29.386], [11.781, 15.193, 29.386]]}, "structure_relaxed_by_DFT": {"cell_angstrom": [[6.019, 0.0, 0.0], [3.01, 15.638, 0.0], [0.0, 0.0, 34.886]], "elements": ["B", "B", "B", "B", "B", "B", "B", "B", "B", "B", "B", "B", "B", "B", "B", "B", "B", "B", "B", "B", "B", "B", "B", "B", "Mo", "Mo", "Mo", "Mo", "Mo", "Mo", "Mo", "Mo", "Mo", "Mo", "Mo", "Mo", "B", "B", "B", "B", "B", "B", "B", "B", "B", "B", "B", "B", "B", "B", "B", "B", "B", "B", "B", "B", "B", "B", "B", "B", "Mo", "Mo", "Mo", "Mo", "Mo", "Mo", "Mo", "Mo", "Mo", "Mo", "Mo", "Mo", "B", "B", "B", "B", "B", "B", "B", "B", "B", "B", "B", "B", "B", "B", "B", "B", "B", "B", "B", "B", "B", "B", "B", "B", "Mo", "Mo", "Mo", "Mo", "Mo", "Mo", "Mo", "Mo", "Mo", "Mo", "Mo", "Mo", "B", "B", "B", "B", "B", "B", "B", "B", "B", "B", "B", "B", "B", "B", "B", "B", "B", "B", "B", "B", "B", "B", "B", "B", "Mo", "Mo", "Mo", "Mo", "Mo", "Mo", "Mo", "Mo", "Mo", "Mo", "Mo", "Mo", "Ga", "Ga", "Ga", "Ga", "Ga", "Ga", "Ga", "Ga", "Ga", "Ga", "Ga", "Ga", "Ga", "Ga", "Ga", "Ga", "Ga", "Ga", "Ga", "Ga", "Ga", "Ga", "Ga", "Ga", "Ga", "Ga", "Ga", "Ga", "Ga", "Ga", "Ga", "Ga", "Ga", "Ga", "Ga", "Ga", "Ga", "Ga", "Ga", "Ga", "Ga", "Ga", "Ga", "Ga", "Ga", "Ga", "Ga", "Ga", "Ga", "Ga", "Ga", "Ga", "Ga", "Ga", "Ga", "Ga", "Ga", "Ga", "Ga", "Ga"], "positions_angstrom": [[1.506, 0.872, 5.5], [4.515, 0.872, 5.5], [3.01, 3.478, 5.5], [6.02, 3.478, 5.5], [4.515, 6.084, 5.5], [3.01, 8.691, 5.5], [1.506, 6.084, 5.5], [6.02, 8.691, 5.5], [4.515, 11.297, 5.5], [7.525, 11.297, 5.5], [6.02, 13.904, 5.5], [3.01, 13.904, 5.5], [0.001, 0.003, 5.51], [3.01, 0.003, 5.51], [1.506, 2.61, 5.51], [4.515, 2.61, 5.51], [3.01, 5.216, 5.51], [1.506, 7.822, 5.51], [6.02, 5.216, 5.51], [4.515, 7.822, 5.51], [3.01, 10.429, 5.51], [6.02, 10.429, 5.51], [4.515, 13.035, 5.51], [7.525, 13.035, 5.51], [6.02, 1.74, 7.093], [3.01, 1.74, 7.093], [1.505, 4.346, 7.093], [4.515, 4.346, 7.093], [3.01, 6.953, 7.093], [7.524, 9.559, 7.093], [6.02, 6.953, 7.093], [4.515, 9.559, 7.093], [3.01, 12.166, 7.093], [6.02, 12.166, 7.093], [4.515, 14.772, 7.093], [7.524, 14.772, 7.093], [6.019, 0.001, 8.689], [3.01, 0.001, 8.689], [1.505, 2.608, 8.689], [4.514, 2.608, 8.689], [3.01, 5.214, 8.689], [7.524, 7.82, 8.689], [6.019, 5.214, 8.689], [4.514, 7.82, 8.689], [3.01, 10.427, 8.689], [6.019, 10.427, 8.689], [4.514, 13.033, 8.689], [7.524, 13.033, 8.689], [6.02, 1.739, 9.286], [3.011, 1.739, 9.286], [1.506, 4.345, 9.286], [4.516, 4.345, 9.286], [3.011, 6.952, 9.286], [7.525, 9.558, 9.286], [6.02, 6.952, 9.286], [4.516, 9.558, 9.286], [3.011, 12.164, 9.286], [6.02, 12.164, 9.286], [4.516, 14.771, 9.286], [7.525, 14.771, 9.286], [0.0, 0.0, 10.894], [3.01, 0.0, 10.894], [1.505, 2.606, 10.894], [4.514, 2.606, 10.894], [3.01, 5.213, 10.894], [1.505, 7.819, 10.894], [6.019, 5.213, 10.894], [4.514, 7.819, 10.894], [3.01, 10.426, 10.894], [6.019, 10.426, 10.894], [4.514, 13.032, 10.894], [7.524, 13.032, 10.894], [6.02, 1.743, 12.447], [3.011, 1.743, 12.446], [1.505, 4.345, 12.449], [4.515, 4.345, 12.453], [3.01, 6.948, 12.452], [7.524, 9.551, 12.445], [6.02, 6.948, 12.452], [4.514, 9.553, 12.445], [3.01, 12.16, 12.439], [6.019, 12.16, 12.439], [4.515, 14.773, 12.444], [7.525, 14.772, 12.438], [1.506, 0.874, 12.489], [4.516, 0.874, 12.486], [3.01, 3.478, 12.498], [6.02, 3.478, 12.499], [4.515, 6.08, 12.497], [3.01, 8.685, 12.494], [1.505, 6.081, 12.499], [6.019, 8.684, 12.494], [4.514, 11.289, 12.485], [7.524, 11.291, 12.484], [6.021, 13.901, 12.482], [3.01, 13.902, 12.483], [-0.003, 0.002, 14.035], [3.016, 0.001, 14.034], [1.508, 2.606, 14.064], [4.516, 2.604, 14.062], [3.008, 5.211, 14.063], [1.506, 7.822, 14.069], [6.023, 5.211, 14.062], [4.515, 7.82, 14.058], [3.007, 10.425, 14.044], [6.022, 10.424, 14.046], [4.516, 13.03, 14.036], [7.525, 13.035, 14.033], [1.508, 0.87, 15.663], [4.517, 0.867, 15.66], [3.007, 3.469, 15.708], [6.026, 3.47, 15.704], [4.515, 6.083, 15.672], [3.003, 8.69, 15.701], [1.506, 6.084, 15.705], [6.025, 8.691, 15.707], [4.514, 11.291, 15.659], [7.523, 11.288, 15.649], [6.02, 13.899, 15.648], [3.012, 13.899, 15.654], [0.003, -0.016, 16.281], [3.015, -0.014, 16.278], [1.509, 2.591, 16.34], [4.516, 2.598, 16.321], [3.008, 5.213, 16.324], [1.507, 7.824, 16.34], [6.024, 5.21, 16.324], [4.514, 7.818, 16.315], [3.002, 10.431, 16.298], [6.024, 10.426, 16.303], [4.515, 13.025, 16.277], [7.527, 13.037, 16.265], [1.514, 0.816, 17.772], [4.517, 0.839, 17.785], [3.035, 3.486, 17.852], [6.001, 3.473, 17.842], [4.515, 6.077, 17.779], [3.029, 8.708, 17.832], [1.504, 6.072, 17.826], [5.999, 8.687, 17.847], [4.51, 11.302, 17.79], [7.519, 11.337, 17.766], [6.024, 13.888, 17.774], [3.006, 13.894, 17.782], [8.973, 10.731, 19.891], [7.576, 7.828, 20.002], [13.598, 20.241, 19.982], [9.062, 17.102, 19.862], [7.488, 14.593, 19.927], [10.572, 13.182, 19.926], [6.061, 10.666, 19.881], [10.477, 7.527, 19.994], [10.492, 19.949, 20.004], [12.02, 17.166, 19.862], [9.24, 9.088, 21.774], [6.169, 6.171, 21.735], [12.142, 18.818, 21.779], [9.255, 15.345, 21.746], [12.22, 12.456, 21.769], [8.794, 12.51, 21.749], [11.943, 8.986, 21.761], [11.9, 21.632, 21.736], [8.821, 18.715, 21.782], [11.85, 15.389, 21.757], [9.284, 12.596, 24.207], [12.294, 9.468, 24.207], [9.284, 6.34, 24.207], [9.284, 18.851, 24.207], [12.294, 15.724, 24.207], [11.782, 12.064, 24.207], [8.772, 8.936, 24.207], [14.792, 21.447, 24.207], [11.782, 18.32, 24.207], [8.772, 15.192, 24.207], [7.779, 11.032, 25.632], [10.789, 7.904, 25.632], [10.789, 20.415, 25.632], [13.798, 17.287, 25.632], [10.789, 14.16, 25.632], [10.277, 10.5, 25.632], [7.268, 7.373, 25.632], [13.287, 19.883, 25.632], [10.277, 16.756, 25.632], [13.287, 13.628, 25.632], [10.789, 11.032, 27.989], [7.779, 7.904, 27.989], [13.798, 20.415, 27.989], [10.789, 17.287, 27.989], [7.779, 14.16, 27.989], [10.277, 13.628, 27.989], [7.268, 10.5, 27.989], [10.277, 7.373, 27.989], [10.277, 19.883, 27.989], [13.287, 16.756, 27.989], [9.284, 9.468, 29.414], [6.274, 6.341, 29.414], [12.294, 18.851, 29.414], [9.284, 15.724, 29.414], [12.294, 12.596, 29.414], [8.772, 12.064, 29.414], [11.782, 8.936, 29.414], [11.782, 21.447, 29.414], [8.772, 18.319, 29.414], [11.782, 15.192, 29.414]]}, "work_of_adhesion_is_capped": "The calculated work to part is larger than the metal's own work of cohesion, so the work of adhesion is the latter. The work to part is the interface's, and a margin of under about 0.1 J/m² doesn't settle which would break first.", "notes_on_the_results": {"warnings": ["The first layer's atoms have moved sideways against one another by 0.8 Å in rms, so that layer has turned or rearranged under the rest of the film, and the results are for that structure. In PET-MAD this placing takes 3.46 J/m² to part, against a median of 3.46 for all 16.", "Ga(010) is a costly face of α-Ga (1.32 J/m², against 0.75 for (100) by the same method), so it overstates how strongly gallium can hold."]}, "run_times": ["search of a film's placings with PET-MAD (204 atoms): 215 s on 16 vCPUs (AMD EPYC).", "r²SCAN+rVV10 relaxation of a slab, 6 runs (60 to 204 atoms): 123 to 1,460 s each on 16 vCPUs (AMD EPYC, Intel Xeon)."]}